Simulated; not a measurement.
{"series": "O K edges: oxygen vacancies in amorphous In–Ga–Zn oxides with In:Ga = 1:2", "what_changes": "Zn's share of the cations, and the rate of cooling where the members' names differ in it", "about": "These values are gathered from the members' own records, and the series may have further members that aren't given here. A pair of members is compared in the methods that have both. The methods disagree on it if two put it in opposite orders, each by more than any stated margin, and it's otherwise too close to tell if one is within that margin. Signs are counted likewise. A percentage is null where the mean size is within the margin. Agreement between methods doesn't show that they're right.", "quantities": [{"quantity": "the mean over a film of the change from the perfect film in the edge of the most changed O within 4 Å at charge +2, in eV", "methods_and_checks": ["Plane-wave PAW DFT in VASP 6.6.1, with the potentials In_d, Ga_d_GW, Zn, O and H, at 450 eV, in a periodic amorphous cell of about 72 metal atoms, made self-consistent at the one k-point (¼, ¼, ¼). Each run begins with a rough one in PBEsol, which in a charged cell gives a BRMIX warning, as it starts from neutral atoms. Every run is a single point at a structure that r²SCAN relaxed in our DFT code, in a cell that a learned potential had quenched. A defect's structure is a minimum from a search about one site. It needn't be the lowest there, nor its charge the stable one. The cell has one defect for about 100 O, and a uniform background cancels any charge. Its O are matched to the perfect film's by the least movement, which also names any vacant site, and a distance from the defect is from the nearest of that site and its H. The O K edge is the absorption of X-rays by one O's 1s electron, in the dipole approximation, as the mean of three polarisations. The cell is made self-consistent, without spin, with a whole 1s electron or half of one taken from that O and from the cell, in the meta-GGA r²SCAN or LAK. With that density held, the empty levels are found at four special k-points. A line's energy is its level, plus the cost in total energy of the whole hole in the same functional, plus one constant for each method, which puts crystalline ZnO's highest peak at 537.6 eV, the median of seven published spectra, which span 1.1 eV. Lines are Gaussians, 1 eV wide at half height, and there are no vibrations or excitations of a second electron. Everything is for 528 to 548 eV. The edge is where the cross-section first reaches 0.25 Mb, the mean energy is weighted by it, and a peak is a maximum that stands out by 3% of the highest. An initial-state shift is the depth of r²SCAN's 1s level with no hole, less the mean in the perfect cell. For that, the levels of the half of the atoms that lie furthest from the defect are aligned with the perfect cell's. The O is the hydroxyl's, or at a vacancy the one within 4 Å whose level the vacancy changes most, up or down. It's compared with the O at the same site of the perfect film. A film's spectrum would be the mean over all its O. In, Ga and Zn count as bonded to O within 2.65, 2.35 and 2.5 Å, and to H within 2.45, 2.2 and 2.25, and H to O within 1.3. At three sites in r²SCAN with a whole hole, a 3×3×3 mesh in place of the four k-points changed the cross-section by 1% on average, and moved the edge and peaks by at most 0.1 eV, though a faint peak can come or go. No larger cell was tried, and no second code has repeated a spectrum. Six measured peaks of crystalline β-Ga₂O₃, In₂O₃ and Mg(OH)₂ were compared with our nearest ones. On the scale that we had fixed beforehand, from the highest peaks of ZnO and MgO, r²SCAN's with a whole hole were 1.0 eV off on average, or 30% of the peaks' spacing, which misses our bar of 15%. That matched different peaks of MgO, so after seeing the spectra we set the scale here on ZnO alone. On it the miss is 0.5 eV (15%) with a whole hole in either functional, which is no fresh test. Half a hole does as well on the oxides, but gives no separate first peak in the hydroxide. The heights weren't checked, and we found no measured spectrum of a film like these or of a defect. Sites with no such form, which can be most of them, give no value. Two sites that lead to one form count once, and a quantity is over those that have it in all its methods. The methods share their atoms, so they can agree on a difference that is only the sample's scatter."], "members": [{"member": "In:Ga:Zn = 1:2:0, cooled at 10 K/ps", "note": "Over 37 values, with a standard error of about 0.09. In 16, the form leaves a lasting rearrangement of the film. In 12, the form lies over another that a wider search found at its site.", "r²SCAN, whole hole": -0.02, "r²SCAN, half a hole": -0.03, "LAK, whole hole": -0.06}, {"member": "In:Ga:Zn = 1:2:1, cooled at 10 K/ps", "note": "Over 34 values, with a standard error of about 0.08. In 12, the form leaves a lasting rearrangement of the film. In 4, the form lies over another that a wider search found at its site. In 2, the form relaxes to another structure in HSE06.", "r²SCAN, whole hole": -0.22, "r²SCAN, half a hole": -0.25, "LAK, whole hole": -0.28}], "agreement": {"margin": 0.13, "all methods": {"on_each_member's_sign": {"agree": 1, "disagree": 0, "too_close_to_tell": 1}, "on_each_pair's_order": {"agree": 1, "disagree": 0}}, "r²SCAN, half a hole against r²SCAN, whole hole": {"on_each_member's_sign": {"agree": 1, "disagree": 0, "too_close_to_tell": 1}, "on_each_pair's_order": {"agree": 1, "disagree": 0}, "mean_difference": -0.02, "mean_absolute_difference_as_percent_of_the_mean_size": null}, "LAK, whole hole against r²SCAN, whole hole": {"on_each_member's_sign": {"agree": 1, "disagree": 0, "too_close_to_tell": 1}, "on_each_pair's_order": {"agree": 1, "disagree": 0}, "mean_difference": -0.05, "mean_absolute_difference_as_percent_of_the_mean_size": null}}}, {"quantity": "the mean over a film of the change from the perfect film in the edge of the most changed O within 4 Å at charge 0, in eV", "methods_and_checks": ["Plane-wave PAW DFT in VASP 6.6.1, with the potentials In_d, Ga_d_GW, Zn, O and H, at 450 eV, in a periodic amorphous cell of about 72 metal atoms, made self-consistent at the one k-point (¼, ¼, ¼). Each run begins with a rough one in PBEsol, which in a charged cell gives a BRMIX warning, as it starts from neutral atoms. Every run is a single point at a structure that r²SCAN relaxed in our DFT code, in a cell that a learned potential had quenched. A defect's structure is a minimum from a search about one site. It needn't be the lowest there, nor its charge the stable one. The cell has one defect for about 100 O, and a uniform background cancels any charge. Its O are matched to the perfect film's by the least movement, which also names any vacant site, and a distance from the defect is from the nearest of that site and its H. The O K edge is the absorption of X-rays by one O's 1s electron, in the dipole approximation, as the mean of three polarisations. The cell is made self-consistent, without spin, with a whole 1s electron or half of one taken from that O and from the cell, in the meta-GGA r²SCAN or LAK. With that density held, the empty levels are found at four special k-points. A line's energy is its level, plus the cost in total energy of the whole hole in the same functional, plus one constant for each method, which puts crystalline ZnO's highest peak at 537.6 eV, the median of seven published spectra, which span 1.1 eV. Lines are Gaussians, 1 eV wide at half height, and there are no vibrations or excitations of a second electron. Everything is for 528 to 548 eV. The edge is where the cross-section first reaches 0.25 Mb, the mean energy is weighted by it, and a peak is a maximum that stands out by 3% of the highest. An initial-state shift is the depth of r²SCAN's 1s level with no hole, less the mean in the perfect cell. For that, the levels of the half of the atoms that lie furthest from the defect are aligned with the perfect cell's. The O is the hydroxyl's, or at a vacancy the one within 4 Å whose level the vacancy changes most, up or down. It's compared with the O at the same site of the perfect film. A film's spectrum would be the mean over all its O. In, Ga and Zn count as bonded to O within 2.65, 2.35 and 2.5 Å, and to H within 2.45, 2.2 and 2.25, and H to O within 1.3. At three sites in r²SCAN with a whole hole, a 3×3×3 mesh in place of the four k-points changed the cross-section by 1% on average, and moved the edge and peaks by at most 0.1 eV, though a faint peak can come or go. No larger cell was tried, and no second code has repeated a spectrum. Six measured peaks of crystalline β-Ga₂O₃, In₂O₃ and Mg(OH)₂ were compared with our nearest ones. On the scale that we had fixed beforehand, from the highest peaks of ZnO and MgO, r²SCAN's with a whole hole were 1.0 eV off on average, or 30% of the peaks' spacing, which misses our bar of 15%. That matched different peaks of MgO, so after seeing the spectra we set the scale here on ZnO alone. On it the miss is 0.5 eV (15%) with a whole hole in either functional, which is no fresh test. Half a hole does as well on the oxides, but gives no separate first peak in the hydroxide. The heights weren't checked, and we found no measured spectrum of a film like these or of a defect. Sites with no such form, which can be most of them, give no value. Two sites that lead to one form count once, and a quantity is over those that have it in all its methods. The methods share their atoms, so they can agree on a difference that is only the sample's scatter."], "members": [{"member": "In:Ga:Zn = 1:2:0, cooled at 10 K/ps", "note": "Over 33 values, with a standard error of about 0.06. In 4, the form leaves a lasting rearrangement of the film. In 1, the form is shallow in r²SCAN, and may ionise in a larger cell.", "r²SCAN, whole hole": -0.26, "r²SCAN, half a hole": -0.32, "LAK, whole hole": -0.27}, {"member": "In:Ga:Zn = 1:2:1, cooled at 10 K/ps", "note": "Over 32 values, with a standard error of about 0.06. In 7, the form leaves a lasting rearrangement of the film.", "r²SCAN, whole hole": -0.27, "r²SCAN, half a hole": -0.31, "LAK, whole hole": -0.27}], "agreement": {"margin": 0.09, "all methods": {"on_each_member's_sign": {"agree": 2, "disagree": 0}, "on_each_pair's_order": {"agree": 0, "disagree": 0, "too_close_to_tell": 1}}, "r²SCAN, half a hole against r²SCAN, whole hole": {"on_each_member's_sign": {"agree": 2, "disagree": 0}, "on_each_pair's_order": {"agree": 0, "disagree": 0, "too_close_to_tell": 1}, "mean_difference": -0.05, "mean_absolute_difference_as_percent_of_the_mean_size": 18.9, "mean_absolute_difference_in_changes_between_members_as_percent_of_their_mean_size": null}, "LAK, whole hole against r²SCAN, whole hole": {"on_each_member's_sign": {"agree": 2, "disagree": 0}, "on_each_pair's_order": {"agree": 0, "disagree": 0, "too_close_to_tell": 1}, "mean_difference": -0.005, "mean_absolute_difference_as_percent_of_the_mean_size": 1.9, "mean_absolute_difference_in_changes_between_members_as_percent_of_their_mean_size": null}}}, {"quantity": "the mean over a film of the change from the perfect film in the mean energy of the most changed O within 4 Å at charge +2, in eV", "methods_and_checks": ["Plane-wave PAW DFT in VASP 6.6.1, with the potentials In_d, Ga_d_GW, Zn, O and H, at 450 eV, in a periodic amorphous cell of about 72 metal atoms, made self-consistent at the one k-point (¼, ¼, ¼). Each run begins with a rough one in PBEsol, which in a charged cell gives a BRMIX warning, as it starts from neutral atoms. Every run is a single point at a structure that r²SCAN relaxed in our DFT code, in a cell that a learned potential had quenched. A defect's structure is a minimum from a search about one site. It needn't be the lowest there, nor its charge the stable one. The cell has one defect for about 100 O, and a uniform background cancels any charge. Its O are matched to the perfect film's by the least movement, which also names any vacant site, and a distance from the defect is from the nearest of that site and its H. The O K edge is the absorption of X-rays by one O's 1s electron, in the dipole approximation, as the mean of three polarisations. The cell is made self-consistent, without spin, with a whole 1s electron or half of one taken from that O and from the cell, in the meta-GGA r²SCAN or LAK. With that density held, the empty levels are found at four special k-points. A line's energy is its level, plus the cost in total energy of the whole hole in the same functional, plus one constant for each method, which puts crystalline ZnO's highest peak at 537.6 eV, the median of seven published spectra, which span 1.1 eV. Lines are Gaussians, 1 eV wide at half height, and there are no vibrations or excitations of a second electron. Everything is for 528 to 548 eV. The edge is where the cross-section first reaches 0.25 Mb, the mean energy is weighted by it, and a peak is a maximum that stands out by 3% of the highest. An initial-state shift is the depth of r²SCAN's 1s level with no hole, less the mean in the perfect cell. For that, the levels of the half of the atoms that lie furthest from the defect are aligned with the perfect cell's. The O is the hydroxyl's, or at a vacancy the one within 4 Å whose level the vacancy changes most, up or down. It's compared with the O at the same site of the perfect film. A film's spectrum would be the mean over all its O. In, Ga and Zn count as bonded to O within 2.65, 2.35 and 2.5 Å, and to H within 2.45, 2.2 and 2.25, and H to O within 1.3. At three sites in r²SCAN with a whole hole, a 3×3×3 mesh in place of the four k-points changed the cross-section by 1% on average, and moved the edge and peaks by at most 0.1 eV, though a faint peak can come or go. No larger cell was tried, and no second code has repeated a spectrum. Six measured peaks of crystalline β-Ga₂O₃, In₂O₃ and Mg(OH)₂ were compared with our nearest ones. On the scale that we had fixed beforehand, from the highest peaks of ZnO and MgO, r²SCAN's with a whole hole were 1.0 eV off on average, or 30% of the peaks' spacing, which misses our bar of 15%. That matched different peaks of MgO, so after seeing the spectra we set the scale here on ZnO alone. On it the miss is 0.5 eV (15%) with a whole hole in either functional, which is no fresh test. Half a hole does as well on the oxides, but gives no separate first peak in the hydroxide. The heights weren't checked, and we found no measured spectrum of a film like these or of a defect. Sites with no such form, which can be most of them, give no value. Two sites that lead to one form count once, and a quantity is over those that have it in all its methods. The methods share their atoms, so they can agree on a difference that is only the sample's scatter."], "members": [{"member": "In:Ga:Zn = 1:2:0, cooled at 10 K/ps", "note": "Over 37 values, with a standard error of about 0.05. In 16, the form leaves a lasting rearrangement of the film. In 12, the form lies over another that a wider search found at its site.", "r²SCAN, whole hole": -0.11, "r²SCAN, half a hole": -0.15, "LAK, whole hole": -0.13}, {"member": "In:Ga:Zn = 1:2:1, cooled at 10 K/ps", "note": "Over 34 values, with a standard error of about 0.05. In 12, the form leaves a lasting rearrangement of the film. In 4, the form lies over another that a wider search found at its site. In 2, the form relaxes to another structure in HSE06.", "r²SCAN, whole hole": -0.13, "r²SCAN, half a hole": -0.17, "LAK, whole hole": -0.14}], "agreement": {"margin": 0.08, "all methods": {"on_each_member's_sign": {"agree": 2, "disagree": 0}, "on_each_pair's_order": {"agree": 0, "disagree": 0, "too_close_to_tell": 1}}, "r²SCAN, half a hole against r²SCAN, whole hole": {"on_each_member's_sign": {"agree": 2, "disagree": 0}, "on_each_pair's_order": {"agree": 0, "disagree": 0, "too_close_to_tell": 1}, "mean_difference": -0.04, "mean_absolute_difference_as_percent_of_the_mean_size": 33.3, "mean_absolute_difference_in_changes_between_members_as_percent_of_their_mean_size": null}, "LAK, whole hole against r²SCAN, whole hole": {"on_each_member's_sign": {"agree": 2, "disagree": 0}, "on_each_pair's_order": {"agree": 0, "disagree": 0, "too_close_to_tell": 1}, "mean_difference": -0.015, "mean_absolute_difference_as_percent_of_the_mean_size": 12.5, "mean_absolute_difference_in_changes_between_members_as_percent_of_their_mean_size": null}}}, {"quantity": "the mean over a film of the change from the perfect film in the mean energy of the most changed O within 4 Å at charge 0, in eV", "methods_and_checks": ["Plane-wave PAW DFT in VASP 6.6.1, with the potentials In_d, Ga_d_GW, Zn, O and H, at 450 eV, in a periodic amorphous cell of about 72 metal atoms, made self-consistent at the one k-point (¼, ¼, ¼). Each run begins with a rough one in PBEsol, which in a charged cell gives a BRMIX warning, as it starts from neutral atoms. Every run is a single point at a structure that r²SCAN relaxed in our DFT code, in a cell that a learned potential had quenched. A defect's structure is a minimum from a search about one site. It needn't be the lowest there, nor its charge the stable one. The cell has one defect for about 100 O, and a uniform background cancels any charge. Its O are matched to the perfect film's by the least movement, which also names any vacant site, and a distance from the defect is from the nearest of that site and its H. The O K edge is the absorption of X-rays by one O's 1s electron, in the dipole approximation, as the mean of three polarisations. The cell is made self-consistent, without spin, with a whole 1s electron or half of one taken from that O and from the cell, in the meta-GGA r²SCAN or LAK. With that density held, the empty levels are found at four special k-points. A line's energy is its level, plus the cost in total energy of the whole hole in the same functional, plus one constant for each method, which puts crystalline ZnO's highest peak at 537.6 eV, the median of seven published spectra, which span 1.1 eV. Lines are Gaussians, 1 eV wide at half height, and there are no vibrations or excitations of a second electron. Everything is for 528 to 548 eV. The edge is where the cross-section first reaches 0.25 Mb, the mean energy is weighted by it, and a peak is a maximum that stands out by 3% of the highest. An initial-state shift is the depth of r²SCAN's 1s level with no hole, less the mean in the perfect cell. For that, the levels of the half of the atoms that lie furthest from the defect are aligned with the perfect cell's. The O is the hydroxyl's, or at a vacancy the one within 4 Å whose level the vacancy changes most, up or down. It's compared with the O at the same site of the perfect film. A film's spectrum would be the mean over all its O. In, Ga and Zn count as bonded to O within 2.65, 2.35 and 2.5 Å, and to H within 2.45, 2.2 and 2.25, and H to O within 1.3. At three sites in r²SCAN with a whole hole, a 3×3×3 mesh in place of the four k-points changed the cross-section by 1% on average, and moved the edge and peaks by at most 0.1 eV, though a faint peak can come or go. No larger cell was tried, and no second code has repeated a spectrum. Six measured peaks of crystalline β-Ga₂O₃, In₂O₃ and Mg(OH)₂ were compared with our nearest ones. On the scale that we had fixed beforehand, from the highest peaks of ZnO and MgO, r²SCAN's with a whole hole were 1.0 eV off on average, or 30% of the peaks' spacing, which misses our bar of 15%. That matched different peaks of MgO, so after seeing the spectra we set the scale here on ZnO alone. On it the miss is 0.5 eV (15%) with a whole hole in either functional, which is no fresh test. Half a hole does as well on the oxides, but gives no separate first peak in the hydroxide. The heights weren't checked, and we found no measured spectrum of a film like these or of a defect. Sites with no such form, which can be most of them, give no value. Two sites that lead to one form count once, and a quantity is over those that have it in all its methods. The methods share their atoms, so they can agree on a difference that is only the sample's scatter."], "members": [{"member": "In:Ga:Zn = 1:2:0, cooled at 10 K/ps", "note": "Over 33 values, with a standard error of about 0.04. In 4, the form leaves a lasting rearrangement of the film. In 1, the form is shallow in r²SCAN, and may ionise in a larger cell.", "r²SCAN, whole hole": -0.04, "r²SCAN, half a hole": -0.11, "LAK, whole hole": -0.05}, {"member": "In:Ga:Zn = 1:2:1, cooled at 10 K/ps", "note": "Over 32 values, with a standard error of about 0.04. In 7, the form leaves a lasting rearrangement of the film.", "r²SCAN, whole hole": 0.0, "r²SCAN, half a hole": -0.07, "LAK, whole hole": 0.0}], "agreement": {"margin": 0.06, "all methods": {"on_each_member's_sign": {"agree": 0, "disagree": 0, "too_close_to_tell": 2}, "on_each_pair's_order": {"agree": 0, "disagree": 0, "too_close_to_tell": 1}}, "r²SCAN, half a hole against r²SCAN, whole hole": {"on_each_member's_sign": {"agree": 0, "disagree": 0, "too_close_to_tell": 2}, "on_each_pair's_order": {"agree": 0, "disagree": 0, "too_close_to_tell": 1}, "mean_difference": -0.07, "mean_absolute_difference_as_percent_of_the_mean_size": null, "mean_absolute_difference_in_changes_between_members_as_percent_of_their_mean_size": null}, "LAK, whole hole against r²SCAN, whole hole": {"on_each_member's_sign": {"agree": 0, "disagree": 0, "too_close_to_tell": 2}, "on_each_pair's_order": {"agree": 0, "disagree": 0, "too_close_to_tell": 1}, "mean_difference": -0.005, "mean_absolute_difference_as_percent_of_the_mean_size": null, "mean_absolute_difference_in_changes_between_members_as_percent_of_their_mean_size": null}}}, {"quantity": "the mean over a film of the edge of the most changed O within 4 Å at charge +2, in eV", "methods_and_checks": ["Plane-wave PAW DFT in VASP 6.6.1, with the potentials In_d, Ga_d_GW, Zn, O and H, at 450 eV, in a periodic amorphous cell of about 72 metal atoms, made self-consistent at the one k-point (¼, ¼, ¼). Each run begins with a rough one in PBEsol, which in a charged cell gives a BRMIX warning, as it starts from neutral atoms. Every run is a single point at a structure that r²SCAN relaxed in our DFT code, in a cell that a learned potential had quenched. A defect's structure is a minimum from a search about one site. It needn't be the lowest there, nor its charge the stable one. The cell has one defect for about 100 O, and a uniform background cancels any charge. Its O are matched to the perfect film's by the least movement, which also names any vacant site, and a distance from the defect is from the nearest of that site and its H. The O K edge is the absorption of X-rays by one O's 1s electron, in the dipole approximation, as the mean of three polarisations. The cell is made self-consistent, without spin, with a whole 1s electron or half of one taken from that O and from the cell, in the meta-GGA r²SCAN or LAK. With that density held, the empty levels are found at four special k-points. A line's energy is its level, plus the cost in total energy of the whole hole in the same functional, plus one constant for each method, which puts crystalline ZnO's highest peak at 537.6 eV, the median of seven published spectra, which span 1.1 eV. Lines are Gaussians, 1 eV wide at half height, and there are no vibrations or excitations of a second electron. Everything is for 528 to 548 eV. The edge is where the cross-section first reaches 0.25 Mb, the mean energy is weighted by it, and a peak is a maximum that stands out by 3% of the highest. An initial-state shift is the depth of r²SCAN's 1s level with no hole, less the mean in the perfect cell. For that, the levels of the half of the atoms that lie furthest from the defect are aligned with the perfect cell's. The O is the hydroxyl's, or at a vacancy the one within 4 Å whose level the vacancy changes most, up or down. It's compared with the O at the same site of the perfect film. A film's spectrum would be the mean over all its O. In, Ga and Zn count as bonded to O within 2.65, 2.35 and 2.5 Å, and to H within 2.45, 2.2 and 2.25, and H to O within 1.3. At three sites in r²SCAN with a whole hole, a 3×3×3 mesh in place of the four k-points changed the cross-section by 1% on average, and moved the edge and peaks by at most 0.1 eV, though a faint peak can come or go. No larger cell was tried, and no second code has repeated a spectrum. Six measured peaks of crystalline β-Ga₂O₃, In₂O₃ and Mg(OH)₂ were compared with our nearest ones. On the scale that we had fixed beforehand, from the highest peaks of ZnO and MgO, r²SCAN's with a whole hole were 1.0 eV off on average, or 30% of the peaks' spacing, which misses our bar of 15%. That matched different peaks of MgO, so after seeing the spectra we set the scale here on ZnO alone. On it the miss is 0.5 eV (15%) with a whole hole in either functional, which is no fresh test. Half a hole does as well on the oxides, but gives no separate first peak in the hydroxide. The heights weren't checked, and we found no measured spectrum of a film like these or of a defect. Sites with no such form, which can be most of them, give no value. Two sites that lead to one form count once, and a quantity is over those that have it in all its methods. The methods share their atoms, so they can agree on a difference that is only the sample's scatter."], "members": [{"member": "In:Ga:Zn = 1:2:0, cooled at 10 K/ps", "note": "Over 37 values, with a standard error of about 0.10. In 16, the form leaves a lasting rearrangement of the film. In 12, the form lies over another that a wider search found at its site.", "r²SCAN, whole hole": 532.25, "r²SCAN, half a hole": 532.24, "LAK, whole hole": 532.18}, {"member": "In:Ga:Zn = 1:2:1, cooled at 10 K/ps", "note": "Over 34 values, with a standard error of about 0.09. In 12, the form leaves a lasting rearrangement of the film. In 4, the form lies over another that a wider search found at its site. In 2, the form relaxes to another structure in HSE06.", "r²SCAN, whole hole": 532.09, "r²SCAN, half a hole": 532.05, "LAK, whole hole": 531.97}], "agreement": {"margin": 0.14, "all methods": {"on_each_member's_sign": {"agree": 2, "disagree": 0}, "on_each_pair's_order": {"agree": 1, "disagree": 0}}, "r²SCAN, half a hole against r²SCAN, whole hole": {"on_each_member's_sign": {"agree": 2, "disagree": 0}, "on_each_pair's_order": {"agree": 1, "disagree": 0}, "mean_difference": -0.025, "mean_absolute_difference_as_percent_of_the_mean_size": 0.0, "mean_absolute_difference_in_changes_between_members_as_percent_of_their_mean_size": 18.8}, "LAK, whole hole against r²SCAN, whole hole": {"on_each_member's_sign": {"agree": 2, "disagree": 0}, "on_each_pair's_order": {"agree": 1, "disagree": 0}, "mean_difference": -0.095, "mean_absolute_difference_as_percent_of_the_mean_size": 0.0, "mean_absolute_difference_in_changes_between_members_as_percent_of_their_mean_size": 31.2}}}, {"quantity": "the mean over a film of the edge of the most changed O within 4 Å at charge 0, in eV", "methods_and_checks": ["Plane-wave PAW DFT in VASP 6.6.1, with the potentials In_d, Ga_d_GW, Zn, O and H, at 450 eV, in a periodic amorphous cell of about 72 metal atoms, made self-consistent at the one k-point (¼, ¼, ¼). Each run begins with a rough one in PBEsol, which in a charged cell gives a BRMIX warning, as it starts from neutral atoms. Every run is a single point at a structure that r²SCAN relaxed in our DFT code, in a cell that a learned potential had quenched. A defect's structure is a minimum from a search about one site. It needn't be the lowest there, nor its charge the stable one. The cell has one defect for about 100 O, and a uniform background cancels any charge. Its O are matched to the perfect film's by the least movement, which also names any vacant site, and a distance from the defect is from the nearest of that site and its H. The O K edge is the absorption of X-rays by one O's 1s electron, in the dipole approximation, as the mean of three polarisations. The cell is made self-consistent, without spin, with a whole 1s electron or half of one taken from that O and from the cell, in the meta-GGA r²SCAN or LAK. With that density held, the empty levels are found at four special k-points. A line's energy is its level, plus the cost in total energy of the whole hole in the same functional, plus one constant for each method, which puts crystalline ZnO's highest peak at 537.6 eV, the median of seven published spectra, which span 1.1 eV. Lines are Gaussians, 1 eV wide at half height, and there are no vibrations or excitations of a second electron. Everything is for 528 to 548 eV. The edge is where the cross-section first reaches 0.25 Mb, the mean energy is weighted by it, and a peak is a maximum that stands out by 3% of the highest. An initial-state shift is the depth of r²SCAN's 1s level with no hole, less the mean in the perfect cell. For that, the levels of the half of the atoms that lie furthest from the defect are aligned with the perfect cell's. The O is the hydroxyl's, or at a vacancy the one within 4 Å whose level the vacancy changes most, up or down. It's compared with the O at the same site of the perfect film. A film's spectrum would be the mean over all its O. In, Ga and Zn count as bonded to O within 2.65, 2.35 and 2.5 Å, and to H within 2.45, 2.2 and 2.25, and H to O within 1.3. At three sites in r²SCAN with a whole hole, a 3×3×3 mesh in place of the four k-points changed the cross-section by 1% on average, and moved the edge and peaks by at most 0.1 eV, though a faint peak can come or go. No larger cell was tried, and no second code has repeated a spectrum. Six measured peaks of crystalline β-Ga₂O₃, In₂O₃ and Mg(OH)₂ were compared with our nearest ones. On the scale that we had fixed beforehand, from the highest peaks of ZnO and MgO, r²SCAN's with a whole hole were 1.0 eV off on average, or 30% of the peaks' spacing, which misses our bar of 15%. That matched different peaks of MgO, so after seeing the spectra we set the scale here on ZnO alone. On it the miss is 0.5 eV (15%) with a whole hole in either functional, which is no fresh test. Half a hole does as well on the oxides, but gives no separate first peak in the hydroxide. The heights weren't checked, and we found no measured spectrum of a film like these or of a defect. Sites with no such form, which can be most of them, give no value. Two sites that lead to one form count once, and a quantity is over those that have it in all its methods. The methods share their atoms, so they can agree on a difference that is only the sample's scatter."], "members": [{"member": "In:Ga:Zn = 1:2:0, cooled at 10 K/ps", "note": "Over 33 values, with a standard error of about 0.11. In 4, the form leaves a lasting rearrangement of the film. In 1, the form is shallow in r²SCAN, and may ionise in a larger cell.", "r²SCAN, whole hole": 531.94, "r²SCAN, half a hole": 531.88, "LAK, whole hole": 531.89}, {"member": "In:Ga:Zn = 1:2:1, cooled at 10 K/ps", "note": "Over 32 values, with a standard error of about 0.10. In 7, the form leaves a lasting rearrangement of the film.", "r²SCAN, whole hole": 531.97, "r²SCAN, half a hole": 531.9, "LAK, whole hole": 531.91}], "agreement": {"margin": 0.15, "all methods": {"on_each_member's_sign": {"agree": 2, "disagree": 0}, "on_each_pair's_order": {"agree": 0, "disagree": 0, "too_close_to_tell": 1}}, "r²SCAN, half a hole against r²SCAN, whole hole": {"on_each_member's_sign": {"agree": 2, "disagree": 0}, "on_each_pair's_order": {"agree": 0, "disagree": 0, "too_close_to_tell": 1}, "mean_difference": -0.065, "mean_absolute_difference_as_percent_of_the_mean_size": 0.0, "mean_absolute_difference_in_changes_between_members_as_percent_of_their_mean_size": null}, "LAK, whole hole against r²SCAN, whole hole": {"on_each_member's_sign": {"agree": 2, "disagree": 0}, "on_each_pair's_order": {"agree": 0, "disagree": 0, "too_close_to_tell": 1}, "mean_difference": -0.055, "mean_absolute_difference_as_percent_of_the_mean_size": 0.0, "mean_absolute_difference_in_changes_between_members_as_percent_of_their_mean_size": null}}}, {"quantity": "the mean over a film of the mean energy of the most changed O within 4 Å at charge +2, in eV", "methods_and_checks": ["Plane-wave PAW DFT in VASP 6.6.1, with the potentials In_d, Ga_d_GW, Zn, O and H, at 450 eV, in a periodic amorphous cell of about 72 metal atoms, made self-consistent at the one k-point (¼, ¼, ¼). Each run begins with a rough one in PBEsol, which in a charged cell gives a BRMIX warning, as it starts from neutral atoms. Every run is a single point at a structure that r²SCAN relaxed in our DFT code, in a cell that a learned potential had quenched. A defect's structure is a minimum from a search about one site. It needn't be the lowest there, nor its charge the stable one. The cell has one defect for about 100 O, and a uniform background cancels any charge. Its O are matched to the perfect film's by the least movement, which also names any vacant site, and a distance from the defect is from the nearest of that site and its H. The O K edge is the absorption of X-rays by one O's 1s electron, in the dipole approximation, as the mean of three polarisations. The cell is made self-consistent, without spin, with a whole 1s electron or half of one taken from that O and from the cell, in the meta-GGA r²SCAN or LAK. With that density held, the empty levels are found at four special k-points. A line's energy is its level, plus the cost in total energy of the whole hole in the same functional, plus one constant for each method, which puts crystalline ZnO's highest peak at 537.6 eV, the median of seven published spectra, which span 1.1 eV. Lines are Gaussians, 1 eV wide at half height, and there are no vibrations or excitations of a second electron. Everything is for 528 to 548 eV. The edge is where the cross-section first reaches 0.25 Mb, the mean energy is weighted by it, and a peak is a maximum that stands out by 3% of the highest. An initial-state shift is the depth of r²SCAN's 1s level with no hole, less the mean in the perfect cell. For that, the levels of the half of the atoms that lie furthest from the defect are aligned with the perfect cell's. The O is the hydroxyl's, or at a vacancy the one within 4 Å whose level the vacancy changes most, up or down. It's compared with the O at the same site of the perfect film. A film's spectrum would be the mean over all its O. In, Ga and Zn count as bonded to O within 2.65, 2.35 and 2.5 Å, and to H within 2.45, 2.2 and 2.25, and H to O within 1.3. At three sites in r²SCAN with a whole hole, a 3×3×3 mesh in place of the four k-points changed the cross-section by 1% on average, and moved the edge and peaks by at most 0.1 eV, though a faint peak can come or go. No larger cell was tried, and no second code has repeated a spectrum. Six measured peaks of crystalline β-Ga₂O₃, In₂O₃ and Mg(OH)₂ were compared with our nearest ones. On the scale that we had fixed beforehand, from the highest peaks of ZnO and MgO, r²SCAN's with a whole hole were 1.0 eV off on average, or 30% of the peaks' spacing, which misses our bar of 15%. That matched different peaks of MgO, so after seeing the spectra we set the scale here on ZnO alone. On it the miss is 0.5 eV (15%) with a whole hole in either functional, which is no fresh test. Half a hole does as well on the oxides, but gives no separate first peak in the hydroxide. The heights weren't checked, and we found no measured spectrum of a film like these or of a defect. Sites with no such form, which can be most of them, give no value. Two sites that lead to one form count once, and a quantity is over those that have it in all its methods. The methods share their atoms, so they can agree on a difference that is only the sample's scatter."], "members": [{"member": "In:Ga:Zn = 1:2:0, cooled at 10 K/ps", "note": "Over 37 values, with a standard error of about 0.05. In 16, the form leaves a lasting rearrangement of the film. In 12, the form lies over another that a wider search found at its site.", "r²SCAN, whole hole": 538.63, "r²SCAN, half a hole": 538.96, "LAK, whole hole": 538.6}, {"member": "In:Ga:Zn = 1:2:1, cooled at 10 K/ps", "note": "Over 34 values, with a standard error of about 0.05. In 12, the form leaves a lasting rearrangement of the film. In 4, the form lies over another that a wider search found at its site. In 2, the form relaxes to another structure in HSE06.", "r²SCAN, whole hole": 538.52, "r²SCAN, half a hole": 538.82, "LAK, whole hole": 538.47}], "agreement": {"margin": 0.07, "all methods": {"on_each_member's_sign": {"agree": 2, "disagree": 0}, "on_each_pair's_order": {"agree": 1, "disagree": 0}}, "r²SCAN, half a hole against r²SCAN, whole hole": {"on_each_member's_sign": {"agree": 2, "disagree": 0}, "on_each_pair's_order": {"agree": 1, "disagree": 0}, "mean_difference": 0.315, "mean_absolute_difference_as_percent_of_the_mean_size": 0.1, "mean_absolute_difference_in_changes_between_members_as_percent_of_their_mean_size": 27.3}, "LAK, whole hole against r²SCAN, whole hole": {"on_each_member's_sign": {"agree": 2, "disagree": 0}, "on_each_pair's_order": {"agree": 1, "disagree": 0}, "mean_difference": -0.04, "mean_absolute_difference_as_percent_of_the_mean_size": 0.0, "mean_absolute_difference_in_changes_between_members_as_percent_of_their_mean_size": 18.2}}}, {"quantity": "the mean over a film of the mean energy of the most changed O within 4 Å at charge 0, in eV", "methods_and_checks": ["Plane-wave PAW DFT in VASP 6.6.1, with the potentials In_d, Ga_d_GW, Zn, O and H, at 450 eV, in a periodic amorphous cell of about 72 metal atoms, made self-consistent at the one k-point (¼, ¼, ¼). Each run begins with a rough one in PBEsol, which in a charged cell gives a BRMIX warning, as it starts from neutral atoms. Every run is a single point at a structure that r²SCAN relaxed in our DFT code, in a cell that a learned potential had quenched. A defect's structure is a minimum from a search about one site. It needn't be the lowest there, nor its charge the stable one. The cell has one defect for about 100 O, and a uniform background cancels any charge. Its O are matched to the perfect film's by the least movement, which also names any vacant site, and a distance from the defect is from the nearest of that site and its H. The O K edge is the absorption of X-rays by one O's 1s electron, in the dipole approximation, as the mean of three polarisations. The cell is made self-consistent, without spin, with a whole 1s electron or half of one taken from that O and from the cell, in the meta-GGA r²SCAN or LAK. With that density held, the empty levels are found at four special k-points. A line's energy is its level, plus the cost in total energy of the whole hole in the same functional, plus one constant for each method, which puts crystalline ZnO's highest peak at 537.6 eV, the median of seven published spectra, which span 1.1 eV. Lines are Gaussians, 1 eV wide at half height, and there are no vibrations or excitations of a second electron. Everything is for 528 to 548 eV. The edge is where the cross-section first reaches 0.25 Mb, the mean energy is weighted by it, and a peak is a maximum that stands out by 3% of the highest. An initial-state shift is the depth of r²SCAN's 1s level with no hole, less the mean in the perfect cell. For that, the levels of the half of the atoms that lie furthest from the defect are aligned with the perfect cell's. The O is the hydroxyl's, or at a vacancy the one within 4 Å whose level the vacancy changes most, up or down. It's compared with the O at the same site of the perfect film. A film's spectrum would be the mean over all its O. In, Ga and Zn count as bonded to O within 2.65, 2.35 and 2.5 Å, and to H within 2.45, 2.2 and 2.25, and H to O within 1.3. At three sites in r²SCAN with a whole hole, a 3×3×3 mesh in place of the four k-points changed the cross-section by 1% on average, and moved the edge and peaks by at most 0.1 eV, though a faint peak can come or go. No larger cell was tried, and no second code has repeated a spectrum. Six measured peaks of crystalline β-Ga₂O₃, In₂O₃ and Mg(OH)₂ were compared with our nearest ones. On the scale that we had fixed beforehand, from the highest peaks of ZnO and MgO, r²SCAN's with a whole hole were 1.0 eV off on average, or 30% of the peaks' spacing, which misses our bar of 15%. That matched different peaks of MgO, so after seeing the spectra we set the scale here on ZnO alone. On it the miss is 0.5 eV (15%) with a whole hole in either functional, which is no fresh test. Half a hole does as well on the oxides, but gives no separate first peak in the hydroxide. The heights weren't checked, and we found no measured spectrum of a film like these or of a defect. Sites with no such form, which can be most of them, give no value. Two sites that lead to one form count once, and a quantity is over those that have it in all its methods. The methods share their atoms, so they can agree on a difference that is only the sample's scatter."], "members": [{"member": "In:Ga:Zn = 1:2:0, cooled at 10 K/ps", "note": "Over 33 values, with a standard error of about 0.05. In 4, the form leaves a lasting rearrangement of the film. In 1, the form is shallow in r²SCAN, and may ionise in a larger cell.", "r²SCAN, whole hole": 538.65, "r²SCAN, half a hole": 538.92, "LAK, whole hole": 538.63}, {"member": "In:Ga:Zn = 1:2:1, cooled at 10 K/ps", "note": "Over 32 values, with a standard error of about 0.05. In 7, the form leaves a lasting rearrangement of the film.", "r²SCAN, whole hole": 538.62, "r²SCAN, half a hole": 538.9, "LAK, whole hole": 538.58}], "agreement": {"margin": 0.08, "all methods": {"on_each_member's_sign": {"agree": 2, "disagree": 0}, "on_each_pair's_order": {"agree": 0, "disagree": 0, "too_close_to_tell": 1}}, "r²SCAN, half a hole against r²SCAN, whole hole": {"on_each_member's_sign": {"agree": 2, "disagree": 0}, "on_each_pair's_order": {"agree": 0, "disagree": 0, "too_close_to_tell": 1}, "mean_difference": 0.275, "mean_absolute_difference_as_percent_of_the_mean_size": 0.1, "mean_absolute_difference_in_changes_between_members_as_percent_of_their_mean_size": null}, "LAK, whole hole against r²SCAN, whole hole": {"on_each_member's_sign": {"agree": 2, "disagree": 0}, "on_each_pair's_order": {"agree": 0, "disagree": 0, "too_close_to_tell": 1}, "mean_difference": -0.03, "mean_absolute_difference_as_percent_of_the_mean_size": 0.0, "mean_absolute_difference_in_changes_between_members_as_percent_of_their_mean_size": null}}}]}